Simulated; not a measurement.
{"formula": "TlBi3O4Br2", "space_group": "Amm2", "property": "band gap", "method": {"name": "HSE06, without phonons or spin–orbit coupling, but for the values that name the coupling", "program": "dft", "known_error": "In our tests on ten halides of Tl or Pb, HSE06 without spin–orbit coupling missed the measured gap by 0.3 eV on average, either way."}, "notes": ["HSE06's band edges were sought on its k-mesh, at points where the ground state's bands lie at or near their edges, and where its own levels pointed to a narrower gap. So a place that symmetry doesn't fix is usually taken from those bands, and is only rough.", "The change that spin–orbit coupling makes to the gap is from HSE06 made self-consistent with it.", "In our tests on five halides of Tl or Pb, HSE06's gap with the coupling was 0.4 to 1.0 eV narrower than the measured one.", "Coordinates of k are in the reciprocal axes of the conventional cell."], "values": {"band_gap_eV": 2.34, "gap_type": "indirect", "valence_top_at": "near k = (0.5, 0.54, 0)", "conduction_bottom_at": "Γ", "least_direct_gap_eV": 2.91, "least_direct_gap_at": "Γ", "band_gap_with_spin_orbit_eV": 2.03, "least_direct_gap_with_spin_orbit_eV": 2.6}, "structure": {"cell": {"a": 5.636, "b": 5.622, "c": 13.463}, "sites": [["Tl", "2a", 0, 0, 0], ["Bi", "2a", 0, 0, 0.2895], ["Bi", "2b", 0.5, 0, 0.4543], ["Bi", "2b", 0.5, 0, 0.7901], ["O", "8f", 0.2617, 0.2382, 0.3715], ["Br", "2a", 0, 0, 0.6555], ["Br", "2b", 0.5, 0, 0.1427]], "relaxed_in": "r²SCAN", "starting_structure": "a calculated one, made by putting other elements into a structure from the Materials Project or the Crystallography Open Database and relaxing it with the learned potential PET-OMat"}, "ground_state": {"method": "r²SCAN", "program": "dft", "energy_above_hull_meV_per_atom": 9, "band_gap_eV": 1.9, "band_gap_with_spin_orbit_eV": 1.6, "magnetic_order": "none"}, "run_times": {"this_property": ["HSE06 single point with band energies, 2 runs (10 atoms): 10 s (3×3×3 k-mesh, bands at 3 k-points) and 20 s (48 k-points, bands at 1 k-point) on 16 vCPUs.", "HSE06+SOC single point with band energies (10 atoms, 3×3×3 k-mesh, bands at 3 k-points): 2.7 min on 16 vCPUs (Intel Xeon).", "Together these used 51 vCPU-minutes."]}}